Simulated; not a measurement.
{"formula": "Na2Ca2F7", "space_group": "P-4m2", "property": "electric field gradients and quadrupole couplings", "method": {"name": "r²SCAN", "program": "dft", "known_error": "In our tests on 74 crystals, none a known magnet or with a U, 83 quadrupole couplings lay typically 10% from the measured ones, but small ones can be far off, and in four salts with nearly degenerate d orbitals Fe's Mössbauer splittings were mostly 1.6 to 3 times too large."}, "notes": ["The gradients are for atoms at rest. Vzz is the tensor's principal value of largest size. A coupling is the size of eQVzz/h, for the isotope's tabulated quadrupole moment Q (Stone, IAEA, INDC(NDS)-0833, 2021). A site's number counts its element's sites in the structure's order.", "The gradients are those of the magnetic state, whose order, uneven filling of the orbitals or slight distortion can give a site a gradient or an asymmetry that the structure's symmetry forbids. Where it makes a site's atoms differ, the largest is given. An NQR line leaves out the hyperfine field of that order, which would split it.", "The remaining notes are on the crystal's structure and ground state.", "Where the moments lie on non-metals, the gap in r²SCAN can be far narrower than a hybrid functional's.", "r²SCAN can choose the wrong magnetic order, or give one to a crystal that really has none."], "caution": "The crystal's structure or ground state is in some doubt; see the notes after the results.", "values": {"sites": {"Na": {"Vzz_1e21_V_per_m2": 1.26, "asymmetry": 0.26, "Vzz_axis": "along c", "isotope": "23Na", "quadrupole_coupling_size_MHz": 3.18, "highest_NQR_line_MHz": 1.61}, "Ca": {"Vzz_1e21_V_per_m2": 0.71, "asymmetry": 0.6, "isotope": "43Ca", "quadrupole_coupling_size_MHz": 0.699, "highest_NQR_line_MHz": 0.144}, "F1": {"Vzz_1e21_V_per_m2": -1.3, "asymmetry": 0.0}, "F2": {"Vzz_1e21_V_per_m2": 1.58, "asymmetry": 0.0}, "F3": {"Vzz_1e21_V_per_m2": 23.9, "asymmetry": 0.0}, "F4": {"Vzz_1e21_V_per_m2": -1.5, "asymmetry": 0.38}, "F5": {"Vzz_1e21_V_per_m2": 11.8, "asymmetry": 0.17}}}, "structure": {"cell": {"a": 3.955, "c": 9.609}, "sites": [["Na", "2g", 0, 0.5, 0.3757], ["Ca", "2g", 0, 0.5, 0.8599], ["F", "1a", 0, 0, 0], ["F", "1b", 0.5, 0.5, 0], ["F", "1c", 0.5, 0.5, 0.5], ["F", "2e", 0, 0, 0.2782], ["F", "2f", 0.5, 0.5, 0.2692]], "relaxed_in": "r²SCAN", "starting_structure": "a calculated one from the Alexandria database"}, "ground_state": {"method": "r²SCAN", "program": "dft", "energy_above_hull_meV_per_atom": 62, "magnetic_order": "ferromagnetic", "kind_of_order_is_decided_in_this_method": false}, "notes_on_the_results": {"notes": ["The remaining notes are on the crystal's structure and ground state.", "The magnetic order is undecided, since the lowest states are too close to rank with confidence.", "The gap depends on the order: in r²SCAN and on the same k-points, another state, with opposed spins and no net moment, has a gap that is 0.06 eV wider."]}, "run_times": {"this_property": ["r²SCAN single point with electric field gradients (11 atoms, 256 k-points, spin-polarised): 46 s on 4 vCPUs (Intel Xeon)."]}}